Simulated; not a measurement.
{"formula": "TaRuPtCu", "space_group": "F-43m", "property": "orbital make-up of the electronic states", "method": {"name": "r²SCAN, with Löwdin's projections of the states", "program": "our DFT code", "known_error": "In our tests on 61 crystals, our DFT code and VASP agreed within 0.05 eV on a centre and 1 point on a share nine times in ten, but another choice of orbitals often changes a share by 10 to 60% of itself, and typically moves a centre by 0.1 eV, or by 0.3 for an early metal's d and 0.7 for a metal's p."}, "notes": ["Our DFT code projects the states on free atoms' orbitals, made orthogonal by Löwdin's method, and our own script averages over energy, so counts and shares are approximate.", "A shell's centre is the mean energy of the middle 80% of its filled states, over all its element's atoms, and its marks are the means around their 10% and 90% points. Its count includes its share of the bonds, so a formally empty shell has one too.", "Energies are from the Fermi level, and states are counted down to −12 eV, or −17 for Ta 5d. A shell may have gaps between its marks, so its centre is a mean and needn't be a level. Weight in a distant band can pull a mark far out, and the centre too.", "Densities of states are of both spins, and are converged to about 5%, except beside narrow peaks and in dips. Those at the Fermi level are averaged over about 0.1 eV, so beside a steep edge they take in its tail.", "The rest of the states lies in shells that aren't named, such as most elements' outer s, or in no orbital, as between the atoms. Most metals' empty p shells aren't projected on, so their neighbours' counts and shares take in part of that weight.", "These states are calculated without spin–orbit coupling, which would split Pt 5d and Ta 5d."], "structure": {"cell": {"a": 6.152}, "sites": [["Ta", "4a", 0, 0, 0], ["Ru", "4c", 0.25, 0.25, 0.25], ["Pt", "4d", 0.75, 0.75, 0.75], ["Cu", "4b", 0.5, 0.5, 0.5]], "relaxed_in": "r²SCAN", "starting_structure": "a calculated one from the Alexandria database"}, "values": {"filled_shells": {"Ta 5d": {"electrons_per_atom": 3.8, "centre_eV": -3.8, "lower_mark_eV": -6.3, "upper_mark_eV": -1.1}, "Ru 4d": {"electrons_per_atom": 7.5, "centre_eV": -2.77, "lower_mark_eV": -5.5, "upper_mark_eV": -1.0}, "Pt 5d": {"electrons_per_atom": 8.8, "centre_eV": -4.76, "lower_mark_eV": -6.1, "upper_mark_eV": -2.0}, "Cu 3d": {"electrons_per_atom": 9.7, "centre_eV": -2.79, "lower_mark_eV": -4.6, "upper_mark_eV": -1.4}}, "states_at_the_fermi_level_per_eV_per_atom": 0.13, "mean_states_per_eV_per_atom_in_ranges_from_the_fermi_level": {"−1.5 to 0 eV": 0.81, "−0.3 to 0 eV": 0.086, "0 to 0.3 eV": 0.29, "0 to 1.5 eV": 0.68}, "shares_at_the_fermi_level_percent": {"Ru 4d": 39, "Ta 5d": 26, "Pt 5d": 16, "Cu 3d": 5, "the rest": 14}, "states_at_the_fermi_level_per_eV_per_atom_of_its_element": {"Ta 5d": 0.13, "Ru 4d": 0.2, "Pt 5d": 0.082, "Cu 3d": 0.027}}, "ground_state": {"method": "r²SCAN", "program": "our DFT code", "energy_above_hull_meV_per_atom": 72, "magnetic_order": "none"}, "notes_on_the_results": {"notes": ["Within 1.5 eV of the Fermi level the density of states, per eV and atom and averaged over about 0.1 eV, is highest (1.94) at −1.00 eV. It stays above half of that from −1.63 to −0.88 eV, which reaches beyond those 1.5 eV. Within 1.5 eV of the Fermi level it is lowest (0.082) at −0.20 eV."]}, "run_times": {"this_property": ["Our DFT code, r²SCAN single point with density of states (4 atoms, 10×10×10 k-mesh, 19×19×19 k-mesh for the density of states): 38 s on 4 vCPUs (Intel Xeon)."]}}